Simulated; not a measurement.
{"formula": "Ni2P3O10", "space_group": "P2_1/m", "property": "band gap", "method": {"name": "HSE06, without phonons or spin–orbit coupling", "program": "dft", "known_error": "In our tests on 44 magnetic insulators of 3d metals, HSE06 missed the measured gap, mostly an edge of absorption, by 0.7 eV on average, and was usually too wide."}, "notes": ["Whether the gap is direct is judged in the zone of the magnetic cell, which is twice as large as the crystal's primitive cell and folds its bands.", "HSE06 can hold up moments and open a false gap in a compound that is really a metal, as many with one d electron or a mixed valence are.", "The remaining notes are on the crystal's structure and ground state.", "r²SCAN+U can choose the wrong magnetic order, or give one to a crystal that really has none."], "values": {"band_gap_eV": 1.17, "gap_type": "indirect", "least_direct_gap_eV": 1.21, "sizes_of_the_largest_moments_within_atomic_spheres_μB": {"Ni": 1.8, "O": 0.31}}, "structure": {"cell": {"a": 4.631, "b": 8.304, "c": 8.91, "beta": 98.31}, "sites": [["Ni", "4f", 0.0475, 0.0675, 0.3385], ["P", "2e", 0.3406, 0.25, 0.8132], ["P", "2e", 0.4865, 0.25, 0.1462], ["P", "2e", 0.6081, 0.25, 0.537], ["O", "2e", 0.2959, 0.25, 0.4546], ["O", "2e", 0.5392, 0.25, 0.9749], ["O", "2e", 0.6009, 0.25, 0.7143], ["O", "2e", 0.7924, 0.25, 0.2351], ["O", "4f", 0.1794, 0.0951, 0.7921], ["O", "4f", 0.2287, 0.5959, 0.4927], ["O", "4f", 0.3074, 0.1024, 0.1757]], "relaxed_in": "r²SCAN+U (U = 2.4 eV on Ni)", "starting_structure": "a calculated one from the Materials Project"}, "ground_state": {"method": "r²SCAN+U", "program": "dft", "energy_above_hull_meV_per_atom": 66, "band_gap_eV": 0.25, "magnetic_order": "antiferromagnetic"}, "run_times": {"this_property": ["HSE06 single point with band energies, 2 runs (60 atoms, 12 k-points, spin-polarised): 1.8 min (bands at 8 k-points) and 1.9 min (bands at 9 k-points) on 32 vCPUs (AMD EPYC)."]}}